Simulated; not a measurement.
{"formula": "Rb3Al2P3", "space_group": "P2_1/m", "property": "refractive index and optical absorption", "method": {"name": "r²SCAN+rVV10 by independent particles, moved to HSE06's gap, without excitons, local fields, phonons or spin–orbit coupling", "program": "dft", "known_error": "In our tests on 54 crystals with direct gaps over 1.2 eV, it missed the refractive index measured below the gap by 3% on average, while Abbe numbers were about a quarter too high, and absorption near the edge was often only half the measured."}, "notes": ["The onsets share the error of HSE06's gap. In our tests on 150 semiconductors to which it gave 1 to 4 eV, HSE06 missed the measured gap by 0.3 eV on average, and was up to about 1 eV too narrow in ionic ones.", "Coordinates of k are in the reciprocal axes of the conventional cell.", "The remaining notes are on the crystal's structure and ground state.", "The gap in r²SCAN+rVV10 is typically 20 to 30% too narrow, by our tests."], "values": {"refractive_index_at_long_wavelengths": 2.43, "electronic_permittivity": 5.92, "refractive_index_at_589_nm": 2.66, "refractive_index_at_589_nm_by_polarisation": {"nearly perpendicular to the bc plane": 2.55, "at 7° from c": 2.69, "along b": 2.75}, "birefringence_at_long_wavelengths": 0.141, "birefringence_at_589_nm": 0.2, "abbe_number": null, "onset_of_direct_absorption_at_1_per_μm_eV": 2.5, "onset_above_band_gap_eV": 0.13, "onset_of_direct_absorption_at_10_per_μm_eV": 2.99, "direct_absorption_at_589_nm_per_μm": 0, "efficiency_of_an_ideal_solar_cell_0.5_μm_thick_by_direct_absorption_percent": 11.8}, "structure": {"cell": {"a": 7.591, "b": 5.818, "c": 10.368, "beta": 109.83}, "sites": [["Rb", "2e", 0.0261, 0.25, 0.1467], ["Rb", "2e", 0.3554, 0.25, 0.9397], ["Rb", "2e", 0.9624, 0.25, 0.5912], ["Al", "4f", 0.4861, 0.4999, 0.3473], ["P", "2e", 0.3247, 0.25, 0.4652], ["P", "2e", 0.6682, 0.25, 0.2666], ["P", "2e", 0.7211, 0.25, 0.814]], "relaxed_in": "r²SCAN+rVV10", "starting_structure": "a guess, made by putting other elements into another crystal's structure, and relaxing or resizing it with learned potentials"}, "ground_state": {"method": "r²SCAN+rVV10", "program": "dft", "energy_above_hull_meV_per_atom": 0, "magnetic_order": "none"}, "notes_on_the_results": {"notes": ["Every transition is moved up by 0.43 eV, which makes the least direct gap 2.38 eV, as in HSE06. That is also its band gap, to within 0.02 eV.", "The transition across r²SCAN+rVV10's least direct gap, at the zone-boundary point k = (0.5, 0, 0), is weak: its Kane energy 2|p|²/m is 0.52 eV, as a mean over polarisations. The first transition at that point whose mean Kane energy is 1 eV or more lies 2.13 eV higher.", "Some polarisation reaches 1 per μm at 2.39 eV, and at 2.88 eV all of them do, a spread of 0.48 eV. The first polarisation lies at 4° from c and the last nearly perpendicular to the bc plane, 83° apart.", "Up to 9 eV, the mean ε₂, smoothed by 0.1 eV, has a peak of 12 at 5.3 eV.", "The mean index rises by 0.2409 from 656 to 486 nm, for an Abbe number of 6.9, which doesn't count, since the crystal absorbs at or near those wavelengths.", "Sunlight (AM1.5G) offers 8.0 mA/cm² above the band gap of 2.36 eV, of which a film 500 nm thick on a mirror, with no reflection at its front, absorbs 6.2. With only the radiative loss of a perfect absorber with that gap, a film's efficiency would be 11.8%."]}, "run_times": {"this_property": ["HSE06 single point with band energies (16 atoms, 24 k-points, bands at 6 k-points): 26 s on 16 vCPUs (Intel Xeon).", "r²SCAN+rVV10 single point with independent-particle optics (16 atoms, 36 k-points, 18-point k-mesh for the optics, 126 bands, k·p interpolation between the k-points): 34 s on 4 vCPUs (AMD EPYC).", "r²SCAN+rVV10 single point with independent-particle optics (16 atoms, 36 k-points, 1 k-point for the optics, 29 empty bands): 49 s on 4 vCPUs (Intel Xeon).", "Together these used 12 vCPU-minutes."]}}